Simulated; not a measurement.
{"formula": "Ca2MgPd2", "space_group": "P4/mbm", "property": "orbital make-up of the electronic states", "method": {"name": "r²SCAN, with Löwdin's projections of the states", "program": "our DFT code", "known_error": "In our tests on 61 crystals, our DFT code and VASP agreed within 0.05 eV on a centre and 1 point on a share nine times in ten, but another choice of orbitals often changes a share by 10 to 60% of itself, and typically moves a centre by 0.1 eV, or by 0.3 for an early metal's d and 0.7 for a metal's p."}, "notes": ["Our DFT code projects the states on free atoms' orbitals, made orthogonal by Löwdin's method, and our own script averages over energy, so counts and shares are approximate.", "A shell's centre is the mean energy of the middle 80% of its filled states, over all its element's atoms, and its marks are the means around their 10% and 90% points. Its count includes its share of the bonds, so a formally empty shell has one too.", "Energies are from the Fermi level, and states are counted down to −12 eV. A shell may have gaps between its marks, so its centre is a mean and needn't be a level. Weight in a distant band can pull a mark far out, and the centre too.", "Densities of states are of both spins, and are converged to about 5%, except beside narrow peaks and in dips. Those at the Fermi level are averaged over about 0.1 eV, so beside a steep edge they take in its tail.", "The empty d shell of Ca is projected on for the shares, and not for the counts.", "The d shell of Ca is wide enough to take in part of the neighbours' states, so its weight at the Fermi level can be too high."], "caution": "Some of these results are doubtful; see the notes after them.", "values": {"filled_shells": {"Pd 4d": {"electrons_per_atom": 9.7, "centre_eV": -2.85, "lower_mark_eV": -3.5, "upper_mark_eV": -2.1}}, "states_at_the_fermi_level_per_eV_per_atom": 0.4, "mean_states_per_eV_per_atom_in_ranges_from_the_fermi_level": {"−1.5 to 0 eV": 0.36, "−0.3 to 0 eV": 0.39, "0 to 0.3 eV": 0.44, "0 to 1.5 eV": 0.54}, "shares_at_the_fermi_level_percent": {"Ca 3d": 36, "Pd 4d": 12, "the rest": 52}, "states_at_the_fermi_level_per_eV_per_atom_of_its_element": {"Ca 3d": 0.36, "Pd 4d": 0.12}}, "structure": {"cell": {"a": 7.449, "c": 4.101}, "sites": [["Ca", "4g", 0.1667, 0.6667, 0], ["Mg", "2b", 0, 0, 0.5], ["Pd", "4h", 0.3662, 0.8662, 0.5]], "relaxed_in": "r²SCAN", "starting_structure": "a calculated one from the Open Quantum Materials Database"}, "ground_state": {"method": "r²SCAN", "program": "our DFT code", "energy_above_hull_meV_per_atom": 65, "magnetic_order": "none"}, "notes_on_the_results": {"notes": ["Within 1.5 eV of the Fermi level the density of states, per eV and atom and averaged over about 0.1 eV, is highest (0.86) at +1.35 eV. Within 1.5 eV of the Fermi level it is lowest (0.25) at −0.95 eV.", "The rest of the states lies in shells that aren't named, such as most elements' outer s, or in no orbital, as between the atoms. At the Fermi level it is so large that the named shells are a poor description. Most metals' empty p shells aren't projected on, so their neighbours' counts and shares take in part of that weight.", "The remaining notes are on the crystal's structure and ground state.", "The crystal lies 65 meV per atom above another structure of this formula, one from the Materials Project in space group Immm."]}, "run_times": {"this_property": ["Our DFT code, r²SCAN single point with density of states, 2 runs (10 atoms, 225 k-points, 1,296-point k-mesh for the density of states): 20 to 22 s each on 16 vCPUs (Intel Xeon).", "Of these, the runs added for the analysis of the shells (methods run: r²SCAN) used 5.3 vCPU-minutes.", "Of these, the runs added for the analysis of the Fermi level (methods run: r²SCAN) used 5.9 vCPU-minutes.", "A calculation may also rest on runs that weren't added for it."]}}